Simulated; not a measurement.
{"material": "amorphous Si₃N₄ on SiGe₃", "family": "amorphous insulators on silicon, germanium and other cubic channels", "design": {"channel": "SiGe3", "host": "Si", "guest": null, "share": 0.4, "nitrogen": 1}, "what": "one periodic stack of amorphous Si₃N₄ and SiGe₃(001), with two interfaces", "formula": "Ge64N104Si94", "method": "A stack is periodic, with two abrupt interfaces on SiGe₃(001), and has no native oxide, interlayer, hydrogen or fixed charge. The insulator has just enough extra anions to take the electrons of the faces' cut bonds. The channel is an unstrained, ordered cell of eight atoms, and not a random alloy. The insulator was melted and quenched between the faces by the learned potential PET-MAD, with every mass set to 25 u, under restraints that keep the channel whole, its back bonds free of anions, the anions apart and the film unpolarised. Then r²SCAN relaxed it for up to about eight steps at one k-point, with the channel's inner planes held, and lined up the two sides by the potentials at their atoms. The insulator's edges are medians over 4 cells of the glass alone, which PET-MAD quenched and r²SCAN relaxed. They are from PBE0 with 1/ε∞ of exact exchange, in one snapshot of PET-MAD's zero-point and 300 K vibrations. The channel's edges are HSE06's at r²SCAN's lattice, with the valence edge raised as spin–orbit coupling raises r²SCAN's. The code is our DFT code, but for the channel's lattice and spin–orbit shift and the glass's ε∞, which are VASP's.", "check_against_measurements": {"summary": "This method failed its check, against internal photoemission from one group on 12 channels and photoemission from seven groups on silicon. Between channels, a change in the insulator's conduction edge over the channel's valence edge was 0.68 eV off (root mean square), where 0.5 was allowed and predicting no change gives 0.70. A change of insulator was 0.69 eV off for electrons, against 0.64, and 0.87 for holes, against 0.92. Without silica, both were about twice as far off as predicting no change. Against internal photoemission, the conduction edges of insulators other than silica lay 0.5 eV too low on silicon, on average, and 0.5 eV too high on germanium. Barriers for holes were 0.7 eV too high on average, and Al₂O₃'s and HfO₂'s on silicon 0.9 to 2.3 eV too high. Nine of the alloy channels weren't compared, SiGe among them. The channel's gap, which the barrier for electrons subtracts, is unchecked, as are the density, the permittivity and the bonds.", "properties": {}}, "caveats": ["The potential feels no long-range field, and it sets where the ions near the interface end up, and so the interface's dipole. Melting eight pairs again in r²SCAN moved their mean barriers by up to 0.7 eV, and the standard errors leave that out.", "A stack has a gap if r²SCAN gives it over 0.3 eV at its one k-point. The others are averaged in, and the mean is unsound if they are the majority.", "By our own rule, a cell is partly crystallised if its cations' strongest Bragg peak is over half a perfect crystal's. Glassy ones have 0.15 to 0.4 of it, and some lie between.", "The hybrid's gaps of these glasses can miss those of real films by about 2 eV either way. Silica's is 9.9 eV against a measured 8.9 (Afanas'ev and Stesmans, 2000)."], "this_stack": {"electron_barrier_ev": null, "hole_barrier_ev": null, "r2scan_gap_at_one_k_point_ev": 0.014}, "mean_of_all_stacks": {"electron_barrier_ev": null, "hole_barrier_ev": null, "percent_with_a_gap": 0.0}, "partly_crystallised": false, "strongest_bragg_peak_of_the_cations": 0.165, "mean_atom_of_the_channel_faces": {"bonds_to_insulator_anions": 1.688, "bonds_to_insulator_cations": 0.438, "bonds_along_the_face": 0.25, "share_with_under_four_bonds": 0.062}, "largest_force_left_ev_angstrom": 0.072, "quench_ps": 13.8, "structure_from_learned_potential": {"lattice_angstrom": [[11.229, 0.0, 0.0], [0.0, 11.229, 0.0], [0.0, 0.0, 31.557]], "sites_fractional": [["Ge", 0.0014, 0.9113, 0.4469], ["Ge", 0.2805, 0.2767, 0.4406], ["Ge", 0.0099, 0.5078, 0.4416], ["Ge", 0.2397, 0.7153, 0.4408], ["Ge", 0.5115, 0.9976, 0.4386], ["Ge", 0.7068, 0.2352, 0.458], ["Ge", 0.4578, 0.4445, 0.4432], ["Ge", 0.8042, 0.801, 0.4463], ["Ge", 0.3711, 0.1192, 0.3977], ["Ge", 0.3845, 0.6104, 0.3994], ["Ge", 0.8912, 0.1421, 0.4179], ["Ge", 0.8658, 0.6252, 0.4017], ["Si", 0.1288, 0.3717, 0.3985], ["Si", 0.1355, 0.8509, 0.3939], ["Si", 0.6192, 0.3628, 0.4016], ["Si", 0.6426, 0.8722, 0.3997], ["Si", 0.2458, 0.9955, 0.3557], ["Si", 0.2486, 0.4987, 0.3557], ["Si", 0.7614, 0.0071, 0.3605], ["Si", 0.7419, 0.4947, 0.3587], ["Ge", 0.9995, 0.2478, 0.3586], ["Ge", 0.994, 0.7418, 0.3538], ["Ge", 0.5, 0.2456, 0.3547], ["Ge", 0.5081, 0.749, 0.3577], ["Ge", 0.1264, 0.1236, 0.3114], ["Ge", 0.3736, 0.3764, 0.3114], ["Ge", 0.1264, 0.6236, 0.3114], ["Ge", 0.3736, 0.8764, 0.3114], ["Ge", 0.6264, 0.1236, 0.3114], ["Ge", 0.8736, 0.3764, 0.3114], ["Ge", 0.6264, 0.6236, 0.3114], ["Ge", 0.8736, 0.8764, 0.3114], ["Ge", 0.0014, 0.9986, 0.2659], ["Ge", 0.2486, 0.2514, 0.2659], ["Ge", 0.0014, 0.4986, 0.2659], ["Ge", 0.2486, 0.7514, 0.2659], ["Ge", 0.5014, 0.9986, 0.2659], ["Ge", 0.7486, 0.2514, 0.2659], ["Ge", 0.5014, 0.4986, 0.2659], ["Ge", 0.7486, 0.7514, 0.2659], ["Ge", 0.3736, 0.1236, 0.2214], ["Ge", 0.3736, 0.6236, 0.2214], ["Ge", 0.8736, 0.1236, 0.2214], ["Ge", 0.8736, 0.6236, 0.2214], ["Si", 0.1264, 0.3764, 0.2214], ["Si", 0.1264, 0.8764, 0.2214], ["Si", 0.6264, 0.3764, 0.2214], ["Si", 0.6264, 0.8764, 0.2214], ["Si", 0.2486, 0.9986, 0.1779], ["Si", 0.2486, 0.4986, 0.1779], ["Si", 0.7486, 0.9986, 0.1779], ["Si", 0.7486, 0.4986, 0.1779], ["Ge", 0.0014, 0.2514, 0.1779], ["Ge", 0.0014, 0.7514, 0.1779], ["Ge", 0.5014, 0.2514, 0.1779], ["Ge", 0.5014, 0.7514, 0.1779], ["Ge", 0.1264, 0.1236, 0.1334], ["Ge", 0.3736, 0.3764, 0.1334], ["Ge", 0.1264, 0.6236, 0.1334], ["Ge", 0.3736, 0.8764, 0.1334], ["Ge", 0.6264, 0.1236, 0.1334], ["Ge", 0.8736, 0.3764, 0.1334], ["Ge", 0.6264, 0.6236, 0.1334], ["Ge", 0.8736, 0.8764, 0.1334], ["Ge", 0.9928, 0.0043, 0.0868], ["Ge", 0.2423, 0.2603, 0.0876], ["Ge", 0.0085, 0.495, 0.0888], ["Ge", 0.2461, 0.7549, 0.0867], ["Ge", 0.5079, 0.9966, 0.088], ["Ge", 0.7518, 0.2549, 0.0877], ["Ge", 0.4961, 0.5097, 0.0869], ["Ge", 0.7488, 0.7565, 0.0843], ["Ge", 0.3668, 0.1218, 0.0511], ["Ge", 0.3765, 0.6389, 0.039], ["Ge", 0.8886, 0.1456, 0.0401], ["Ge", 0.8925, 0.6284, 0.047], ["Si", 0.1323, 0.389, 0.0382], ["Si", 0.1211, 0.8852, 0.0444], ["Si", 0.636, 0.3951, 0.0474], ["Si", 0.6428, 0.9011, 0.0367], ["Si", 0.2469, 0.008, 0.0039], ["Si", 0.2328, 0.5395, 0.9923], ["Si", 0.7421, 0.0653, 0.9921], ["Si", 0.7901, 0.4897, 0.0044], ["Ge", 0.0053, 0.2769, 0.9888], ["Ge", 0.0217, 0.741, 0.9977], ["Ge", 0.501, 0.2559, 0.0158], ["Ge", 0.4791, 0.8057, 0.9979], ["N", 0.1815, 0.0966, 0.9703], ["N", 0.9294, 0.4021, 0.6938], ["N", 0.1448, 0.5928, 0.4607], ["N", 0.1137, 0.7892, 0.5957], ["N", 0.1107, 0.8745, 0.748], ["Si", 0.9538, 0.5556, 0.6869], ["N", 0.9522, 0.5383, 0.8159], ["Si", 0.1726, 0.1639, 0.6177], ["N", 0.7395, 0.9643, 0.8023], ["N", 0.6793, 0.3262, 0.9218], ["Si", 0.2317, 0.2524, 0.7023], ["N", 0.4534, 0.407, 0.6858], ["N", 0.2479, 0.3789, 0.8218], ["N", 0.704, 0.5631, 0.5423], ["N", 0.626, 0.0944, 0.4642], ["N", 0.7167, 0.7861, 0.6677], ["N", 0.0645, 0.2842, 0.6148], ["N", 0.5509, 0.3357, 0.7642], ["N", 0.2846, 0.2006, 0.6552], ["Si", 0.9948, 0.8071, 0.72], ["Si", 0.3638, 0.3802, 0.9245], ["Si", 0.2537, 0.8896, 0.729], ["N", 0.7775, 0.7374, 0.8162], ["Si", 0.6454, 0.2277, 0.7377], ["N", 0.3507, 0.6007, 0.8292], ["N", 0.5137, 0.2953, 0.6155], ["Si", 0.7864, 0.4245, 0.7092], ["Si", 0.5911, 0.9442, 0.8103], ["N", 0.3742, 0.1371, 0.8361], ["Si", 0.8908, 0.0661, 0.8933], ["N", 0.0454, 0.7628, 0.5158], ["Si", 0.0572, 0.9065, 0.7982], ["Si", 0.1026, 0.1092, 0.5004], ["Si", 0.4187, 0.3866, 0.7409], ["N", 0.7909, 0.7977, 0.5047], ["Si", 0.9124, 0.4046, 0.7928], ["Si", 0.5008, 0.775, 0.7349], ["N", 0.1603, 0.3868, 0.6887], ["N", 0.4671, 0.4245, 0.8815], ["N", 0.4878, 0.8974, 0.7012], ["Si", 0.2173, 0.5225, 0.8328], ["Si", 0.6464, 0.8547, 0.6265], ["N", 0.6786, 0.2894, 0.5127], ["Si", 0.027, 0.6382, 0.7836], ["Si", 0.8907, 0.7769, 0.8512], ["N", 0.1392, 0.9762, 0.5281], ["Si", 0.27, 0.2491, 0.8495], ["N", 0.3068, 0.2853, 0.748], ["N", 0.9959, 0.7727, 0.811], ["Si", 0.7342, 0.2905, 0.5632], ["N", 0.8678, 0.3729, 0.9806], ["N", 0.0199, 0.1581, 0.5435], ["Si", 0.3124, 0.6353, 0.7745], ["N", 0.0036, 0.6539, 0.7281], ["N", 0.6837, 0.347, 0.838], ["N", 0.5987, 0.7989, 0.7783], ["N", 0.7616, 0.1784, 0.7649], ["N", 0.1255, 0.5557, 0.8774], ["N", 0.5535, 0.6498, 0.7074], ["N", 0.373, 0.6728, 0.6507], ["Si", 0.4091, 0.8269, 0.5139], ["N", 0.8922, 0.409, 0.889], ["Si", 0.3438, 0.862, 0.9338], ["Si", 0.1315, 0.4174, 0.6378], ["Si", 0.5784, 0.81, 0.8971], ["N", 0.4827, 0.801, 0.9389], ["N", 0.5626, 0.9441, 0.8649], ["N", 0.4623, 0.9603, 0.4943], ["N", 0.8919, 0.9108, 0.8819], ["Si", 0.7809, 0.0236, 0.583], ["Si", 0.0367, 0.0164, 0.5661], ["N", 0.4666, 0.1925, 0.5203], ["N", 0.6515, 0.577, 0.6281], ["N", 0.8146, 0.174, 0.5846], ["Si", 0.578, 0.2292, 0.9427], ["N", 0.2542, 0.2716, 0.9048], ["N", 0.5347, 0.1635, 0.7026], ["N", 0.561, 0.6886, 0.8648], ["Si", 0.4301, 0.5652, 0.6895], ["N", 0.9059, 0.9354, 0.5653], ["N", 0.5334, 0.1799, 0.8946], ["N", 0.2803, 0.1875, 0.5798], ["Si", 0.198, 0.6289, 0.9183], ["N", 0.7131, 0.794, 0.9219], ["Si", 0.4818, 0.5579, 0.8503], ["N", 0.5443, 0.7458, 0.5141], ["Si", 0.0833, 0.611, 0.5098], ["N", 0.8963, 0.66, 0.8881], ["N", 0.8268, 0.1554, 0.8551], ["Si", 0.5225, 0.338, 0.5273], ["Si", 0.32, 0.2296, 0.5311], ["N", 0.1017, 0.028, 0.616], ["N", 0.1412, 0.9461, 0.8413], ["N", 0.6563, 0.9914, 0.5474], ["N", 0.7011, 0.7838, 0.5817], ["N", 0.2938, 0.511, 0.9421], ["N", 0.7823, 0.4342, 0.7639], ["Si", 0.062, 0.6436, 0.5957], ["Si", 0.586, 0.3214, 0.8767], ["N", 0.5293, 0.4735, 0.4945], ["N", 0.046, 0.5532, 0.6395], ["N", 0.6157, 0.15, 0.986], ["Si", 0.5518, 0.5917, 0.5277], ["Si", 0.4685, 0.0392, 0.7251], ["N", 0.3319, 0.8172, 0.5626], ["N", 0.3475, 0.7634, 0.7462], ["Si", 0.8317, 0.3095, 0.8493], ["Si", 0.6784, 0.6425, 0.6748], ["Si", 0.3949, 0.8301, 0.6625], ["Si", 0.4104, 0.7183, 0.597], ["Si", 0.1411, 0.1821, 0.9306], ["Si", 0.4522, 0.06, 0.8758], ["N", 0.7599, 0.5498, 0.9538], ["N", 0.4948, 0.8385, 0.6199], ["N", 0.2209, 0.2032, 0.4903], ["Si", 0.6372, 0.6843, 0.8176], ["N", 0.985, 0.8558, 0.6681], ["Si", 0.8537, 0.5162, 0.5387], ["Si", 0.8231, 0.091, 0.8015], ["Si", 0.9701, 0.5362, 0.8695], ["N", 0.362, 0.3763, 0.5381], ["N", 0.5841, 0.5467, 0.8076], ["N", 0.958, 0.5227, 0.4989], ["N", 0.5171, 0.0369, 0.7776], ["N", 0.3322, 0.8902, 0.9871], ["Si", 0.9091, 0.7931, 0.5412], ["N", 0.1591, 0.5719, 0.5562], ["N", 0.0378, 0.1207, 0.8947], ["N", 0.0119, 0.0734, 0.4562], ["Si", 0.0411, 0.3269, 0.7166], ["Si", 0.8107, 0.6785, 0.9331], ["N", 0.8621, 0.3816, 0.565], ["Si", 0.5529, 0.2977, 0.6704], ["N", 0.9038, 0.6478, 0.5722], ["N", 0.8514, 0.8623, 0.7308], ["Si", 0.3499, 0.2898, 0.6146], ["N", 0.2717, 0.4269, 0.6133], ["N", 0.2502, 0.7713, 0.9031], ["N", 0.1091, 0.1932, 0.7268], ["Si", 0.2684, 0.8878, 0.8614], ["Si", 0.1174, 0.8861, 0.639], ["N", 0.1294, 0.6385, 0.9692], ["Si", 0.8288, 0.8854, 0.6732], ["N", 0.8153, 0.0352, 0.9438], ["Si", 0.1872, 0.8283, 0.5381], ["Si", 0.8015, 0.4091, 0.9326], ["Si", 0.7633, 0.8398, 0.7744], ["N", 0.7474, 0.9752, 0.6342], ["Si", 0.9521, 0.2579, 0.578], ["Si", 0.8301, 0.8875, 0.9315], ["N", 0.318, 0.0239, 0.7434], ["Si", 0.3039, 0.4957, 0.5658], ["N", 0.8, 0.5709, 0.6929], ["N", 0.3382, 0.9809, 0.9008], ["N", 0.5843, 0.3216, 0.581], ["N", 0.371, 0.5333, 0.7405], ["Si", 0.3687, 0.0271, 0.7962], ["Si", 0.0732, 0.0825, 0.8417], ["Si", 0.7293, 0.6362, 0.5898], ["N", 0.8959, 0.7815, 0.9636], ["N", 0.17, 0.6018, 0.7889], ["N", 0.4548, 0.3104, 0.9621], ["N", 0.3595, 0.8924, 0.8197], ["N", 0.6896, 0.3189, 0.6925], ["Si", 0.6506, 0.419, 0.7915], ["N", 0.0412, 0.3698, 0.7684], ["N", 0.4319, 0.5909, 0.5659], ["Si", 0.6634, 0.8348, 0.5328], ["N", 0.2783, 0.7875, 0.4897], ["Si", 0.5575, 0.0702, 0.5134], ["Si", 0.1704, 0.2864, 0.7793], ["N", 0.9695, 0.0347, 0.8042], ["N", 0.1538, 0.1895, 0.821], ["N", 0.2472, 0.8812, 0.6725]]}, "structure_after_r2scan": {"lattice_angstrom": [[11.229, 0.0, 0.0], [0.0, 11.229, 0.0], [0.0, 0.0, 31.557]], "sites_fractional": [["Ge", 0.9979, 0.8967, 0.4514], ["Ge", 0.2767, 0.2749, 0.4397], ["Ge", 0.0042, 0.5066, 0.4393], ["Ge", 0.2355, 0.7131, 0.4398], ["Ge", 0.5067, 0.996, 0.4374], ["Ge", 0.7013, 0.231, 0.4573], ["Ge", 0.4525, 0.4409, 0.4416], ["Ge", 0.7985, 0.7982, 0.4451], ["Ge", 0.3672, 0.1174, 0.3973], ["Ge", 0.3825, 0.61, 0.3997], ["Ge", 0.8871, 0.1375, 0.4184], ["Ge", 0.8608, 0.6228, 0.4005], ["Si", 0.1257, 0.3702, 0.398], ["Si", 0.1318, 0.8492, 0.3954], ["Si", 0.6161, 0.3605, 0.4012], ["Si", 0.6383, 0.8714, 0.3993], ["Si", 0.2421, 0.9929, 0.3557], ["Si", 0.247, 0.4989, 0.3555], ["Si", 0.7591, 0.0064, 0.3605], ["Si", 0.7391, 0.492, 0.3577], ["Ge", 0.9969, 0.2455, 0.3584], ["Ge", 0.992, 0.7414, 0.3539], ["Ge", 0.4974, 0.2432, 0.3544], ["Ge", 0.5059, 0.7474, 0.3571], ["Ge", 0.1264, 0.1236, 0.3114], ["Ge", 0.3736, 0.3764, 0.3114], ["Ge", 0.1264, 0.6236, 0.3114], ["Ge", 0.3736, 0.8764, 0.3114], ["Ge", 0.6264, 0.1236, 0.3114], ["Ge", 0.8736, 0.3764, 0.3114], ["Ge", 0.6264, 0.6236, 0.3114], ["Ge", 0.8736, 0.8764, 0.3114], ["Ge", 0.0014, 0.9986, 0.2659], ["Ge", 0.2486, 0.2514, 0.2659], ["Ge", 0.0014, 0.4986, 0.2659], ["Ge", 0.2486, 0.7514, 0.2659], ["Ge", 0.5014, 0.9986, 0.2659], ["Ge", 0.7486, 0.2514, 0.2659], ["Ge", 0.5014, 0.4986, 0.2659], ["Ge", 0.7486, 0.7514, 0.2659], ["Ge", 0.3736, 0.1236, 0.2214], ["Ge", 0.3736, 0.6236, 0.2214], ["Ge", 0.8736, 0.1236, 0.2214], ["Ge", 0.8736, 0.6236, 0.2214], ["Si", 0.1264, 0.3764, 0.2214], ["Si", 0.1264, 0.8764, 0.2214], ["Si", 0.6264, 0.3764, 0.2214], ["Si", 0.6264, 0.8764, 0.2214], ["Si", 0.2486, 0.9986, 0.1779], ["Si", 0.2486, 0.4986, 0.1779], ["Si", 0.7486, 0.9986, 0.1779], ["Si", 0.7486, 0.4986, 0.1779], ["Ge", 0.0014, 0.2514, 0.1779], ["Ge", 0.0014, 0.7514, 0.1779], ["Ge", 0.5014, 0.2514, 0.1779], ["Ge", 0.5014, 0.7514, 0.1779], ["Ge", 0.1264, 0.1236, 0.1334], ["Ge", 0.3736, 0.3764, 0.1334], ["Ge", 0.1264, 0.6236, 0.1334], ["Ge", 0.3736, 0.8764, 0.1334], ["Ge", 0.6264, 0.1236, 0.1334], ["Ge", 0.8736, 0.3764, 0.1334], ["Ge", 0.6264, 0.6236, 0.1334], ["Ge", 0.8736, 0.8764, 0.1334], ["Ge", 0.9905, 0.0053, 0.0872], ["Ge", 0.2399, 0.2609, 0.0879], ["Ge", 0.0058, 0.4963, 0.0887], ["Ge", 0.2441, 0.7555, 0.0867], ["Ge", 0.5049, 0.9985, 0.0878], ["Ge", 0.7498, 0.2558, 0.0876], ["Ge", 0.4941, 0.5104, 0.0873], ["Ge", 0.7459, 0.7576, 0.0846], ["Ge", 0.3612, 0.1209, 0.0503], ["Ge", 0.3712, 0.6361, 0.0385], ["Ge", 0.8827, 0.1422, 0.0392], ["Ge", 0.8849, 0.6259, 0.0465], ["Si", 0.1275, 0.3872, 0.0379], ["Si", 0.1141, 0.8822, 0.0446], ["Si", 0.6309, 0.3939, 0.0469], ["Si", 0.6374, 0.8989, 0.0358], ["Si", 0.239, 0.0055, 0.0038], ["Si", 0.2258, 0.538, 0.9925], ["Si", 0.734, 0.0626, 0.992], ["Si", 0.7838, 0.4857, 0.0038], ["Ge", 0.9985, 0.2751, 0.9894], ["Ge", 0.0122, 0.7385, 0.9978], ["Ge", 0.4949, 0.2554, 0.0158], ["Ge", 0.4715, 0.8025, 0.998], ["N", 0.1734, 0.0922, 0.9696], ["N", 0.9149, 0.4004, 0.6926], ["N", 0.1349, 0.5948, 0.459], ["N", 0.102, 0.7891, 0.594], ["N", 0.0985, 0.8713, 0.7469], ["Si", 0.9401, 0.5533, 0.6858], ["N", 0.9467, 0.5289, 0.8135], ["Si", 0.1607, 0.1631, 0.6177], ["N", 0.7293, 0.9611, 0.801], ["N", 0.6708, 0.3231, 0.9208], ["Si", 0.2161, 0.2473, 0.6992], ["N", 0.4382, 0.4035, 0.6845], ["N", 0.2385, 0.3826, 0.8242], ["N", 0.6944, 0.5628, 0.5409], ["N", 0.6179, 0.0931, 0.4642], ["N", 0.7054, 0.7848, 0.6664], ["N", 0.0534, 0.2851, 0.6125], ["N", 0.5344, 0.3317, 0.7631], ["N", 0.2789, 0.2025, 0.6532], ["Si", 0.9835, 0.8042, 0.7185], ["Si", 0.3548, 0.3785, 0.9247], ["Si", 0.2411, 0.8864, 0.7279], ["N", 0.7673, 0.7325, 0.8148], ["Si", 0.6305, 0.2245, 0.7365], ["N", 0.3416, 0.6013, 0.8283], ["N", 0.5018, 0.2959, 0.6136], ["Si", 0.7719, 0.4218, 0.708], ["Si", 0.5815, 0.9413, 0.8086], ["N", 0.3637, 0.1362, 0.8361], ["Si", 0.88, 0.0624, 0.8926], ["N", 0.0324, 0.7684, 0.5126], ["Si", 0.0452, 0.9041, 0.797], ["Si", 0.0932, 0.107, 0.4991], ["Si", 0.4017, 0.3821, 0.7395], ["N", 0.7795, 0.797, 0.5034], ["Si", 0.9011, 0.3963, 0.7909], ["Si", 0.4889, 0.7718, 0.7338], ["N", 0.1457, 0.3844, 0.6872], ["N", 0.4561, 0.4216, 0.8807], ["N", 0.4749, 0.895, 0.7005], ["Si", 0.2072, 0.5283, 0.8337], ["Si", 0.6361, 0.8539, 0.6251], ["N", 0.667, 0.2897, 0.5117], ["Si", 0.0163, 0.6357, 0.7822], ["Si", 0.8794, 0.7731, 0.8505], ["N", 0.13, 0.9755, 0.5271], ["Si", 0.261, 0.2473, 0.8513], ["N", 0.2818, 0.284, 0.747], ["N", 0.9851, 0.7699, 0.8102], ["Si", 0.7251, 0.2915, 0.5617], ["N", 0.8617, 0.3696, 0.9795], ["N", 0.0101, 0.1573, 0.5419], ["Si", 0.3018, 0.6327, 0.7737], ["N", 0.9917, 0.6507, 0.7268], ["N", 0.6714, 0.3431, 0.837], ["N", 0.5872, 0.7969, 0.7773], ["N", 0.7465, 0.1717, 0.7631], ["N", 0.1138, 0.5568, 0.8773], ["N", 0.5406, 0.6473, 0.706], ["N", 0.3616, 0.6706, 0.6495], ["Si", 0.399, 0.826, 0.5135], ["N", 0.8816, 0.4044, 0.887], ["Si", 0.3354, 0.8599, 0.9342], ["Si", 0.118, 0.4168, 0.6358], ["Si", 0.5681, 0.8049, 0.8966], ["N", 0.4735, 0.7978, 0.9383], ["N", 0.5452, 0.9371, 0.8625], ["N", 0.4542, 0.9575, 0.4928], ["N", 0.8809, 0.9073, 0.8808], ["Si", 0.7705, 0.0233, 0.5817], ["Si", 0.0266, 0.0162, 0.565], ["N", 0.4555, 0.1908, 0.5198], ["N", 0.64, 0.5772, 0.6265], ["N", 0.8041, 0.1742, 0.5826], ["Si", 0.5697, 0.2267, 0.9425], ["N", 0.2434, 0.2698, 0.9056], ["N", 0.5202, 0.16, 0.7015], ["N", 0.5517, 0.6848, 0.8639], ["Si", 0.4168, 0.5633, 0.6885], ["N", 0.895, 0.937, 0.5635], ["N", 0.5251, 0.1761, 0.8944], ["N", 0.2666, 0.1868, 0.5785], ["Si", 0.1873, 0.6276, 0.9188], ["N", 0.7038, 0.7905, 0.9208], ["Si", 0.472, 0.5553, 0.8495], ["N", 0.5334, 0.7441, 0.5138], ["Si", 0.0717, 0.614, 0.5075], ["N", 0.8843, 0.6545, 0.8863], ["N", 0.8148, 0.1508, 0.8539], ["Si", 0.5106, 0.3366, 0.5257], ["Si", 0.3081, 0.2276, 0.53], ["N", 0.0908, 0.027, 0.6147], ["N", 0.1303, 0.9459, 0.84], ["N", 0.6451, 0.9903, 0.5468], ["N", 0.6927, 0.7834, 0.5804], ["N", 0.2844, 0.5098, 0.9417], ["N", 0.7692, 0.4254, 0.7627], ["Si", 0.0498, 0.6434, 0.5943], ["Si", 0.5756, 0.3193, 0.8764], ["N", 0.5188, 0.4718, 0.4938], ["N", 0.0334, 0.5525, 0.6382], ["N", 0.6091, 0.1491, 0.9857], ["Si", 0.5414, 0.5904, 0.527], ["Si", 0.4541, 0.0352, 0.724], ["N", 0.3215, 0.8168, 0.5622], ["N", 0.3357, 0.7609, 0.7452], ["Si", 0.8186, 0.3049, 0.8484], ["Si", 0.6661, 0.6415, 0.6737], ["Si", 0.3838, 0.8279, 0.6613], ["Si", 0.3997, 0.7168, 0.596], ["Si", 0.1263, 0.1817, 0.9317], ["Si", 0.4425, 0.0582, 0.8757], ["N", 0.7534, 0.5455, 0.9531], ["N", 0.4851, 0.8355, 0.619], ["N", 0.211, 0.2017, 0.4885], ["Si", 0.6264, 0.6808, 0.8163], ["N", 0.9737, 0.8529, 0.6667], ["Si", 0.8446, 0.5172, 0.5368], ["Si", 0.8116, 0.0883, 0.8005], ["Si", 0.9594, 0.5315, 0.8679], ["N", 0.3507, 0.3746, 0.5373], ["N", 0.5727, 0.5434, 0.8063], ["N", 0.9471, 0.525, 0.4966], ["N", 0.5024, 0.0324, 0.7768], ["N", 0.326, 0.8887, 0.9871], ["Si", 0.896, 0.7945, 0.5403], ["N", 0.1467, 0.5746, 0.5542], ["N", 0.0266, 0.1185, 0.8936], ["N", 0.0009, 0.0631, 0.4563], ["Si", 0.0242, 0.3164, 0.7119], ["Si", 0.8015, 0.6744, 0.932], ["N", 0.8528, 0.3817, 0.5629], ["Si", 0.5381, 0.2937, 0.6695], ["N", 0.8951, 0.648, 0.5701], ["N", 0.84, 0.859, 0.7295], ["Si", 0.3367, 0.2916, 0.6119], ["N", 0.258, 0.4278, 0.6114], ["N", 0.2392, 0.7707, 0.9032], ["N", 0.0802, 0.1776, 0.7038], ["Si", 0.2547, 0.887, 0.8632], ["Si", 0.1058, 0.8857, 0.6378], ["N", 0.1228, 0.6382, 0.9698], ["Si", 0.8174, 0.8836, 0.6721], ["N", 0.8061, 0.0317, 0.9431], ["Si", 0.1781, 0.8284, 0.5377], ["Si", 0.7938, 0.4053, 0.9316], ["Si", 0.7534, 0.8354, 0.7734], ["N", 0.7382, 0.9735, 0.6328], ["Si", 0.9423, 0.2572, 0.576], ["Si", 0.8209, 0.8838, 0.9308], ["N", 0.3032, 0.0228, 0.7427], ["Si", 0.292, 0.4962, 0.564], ["N", 0.7861, 0.5686, 0.6922], ["N", 0.3293, 0.9781, 0.9006], ["N", 0.5731, 0.3232, 0.5799], ["N", 0.3577, 0.5297, 0.7395], ["Si", 0.3548, 0.0289, 0.7956], ["Si", 0.0627, 0.0842, 0.8405], ["Si", 0.719, 0.6357, 0.5884], ["N", 0.8873, 0.7772, 0.9622], ["N", 0.1596, 0.5997, 0.7882], ["N", 0.447, 0.3083, 0.9617], ["N", 0.3379, 0.8933, 0.8188], ["N", 0.6743, 0.3163, 0.6914], ["Si", 0.6364, 0.4138, 0.7905], ["N", 0.0279, 0.3454, 0.7654], ["N", 0.4205, 0.5897, 0.5646], ["Si", 0.6525, 0.8342, 0.5316], ["N", 0.2686, 0.7842, 0.4899], ["Si", 0.5469, 0.0683, 0.5127], ["Si", 0.1658, 0.3038, 0.7846], ["N", 0.9603, 0.035, 0.8024], ["N", 0.1459, 0.1913, 0.8207], ["N", 0.2358, 0.8788, 0.6713]]}, "definitions": "The barrier for holes is the channel's valence edge less the insulator's, and that for electrons is the insulator's conduction edge less the channel's. By our own rule, the glass's valence edge passes over one filled level for every 20 anions, which in oxides usually puts it 0.2 to 0.7 eV under the highest, and with nitrogen can put it further. Its conduction edge passes over up to as many empty levels that are spread over fewer than ten atoms.", "notes_on_the_results": {"why_null": "Most of this design's stacks have no gap, so charge can cross their interfaces and pin the line-up. The mean barriers are left null, as are those of each stack with no gap."}, "run_times": ["r²SCAN and HSE06 on the channel's crystal in our DFT code (8 atoms): 227 s on 16 vCPUs (AMD EPYC).", "melt, quench and vibrations of the glass with PET-MAD, 6 runs (133 atoms): 1,193 to 2,616 s each on 4 vCPUs (AMD EPYC, Intel Xeon).", "r²SCAN relaxation of the glass in our DFT code, 4 runs (133 atoms): 79 to 290 s each on 16 vCPUs (AMD EPYC, Intel Xeon).", "levels of the glass in our DFT code, once with HSE06 and twice with dielectric-dependent PBE0, 4 runs (133 atoms): 159 to 554 s each on 16 vCPUs (AMD EPYC).", "r²SCAN relaxation of the glass in our DFT code, with no result, 2 runs: 426 to 489 s each on 16 vCPUs (AMD EPYC, Intel Xeon).", "melt and quench of the insulator on the channel with PET-MAD, 10 runs (262 atoms): 1,150 to 2,037 s each on 16 vCPUs (AMD EPYC).", "r²SCAN relaxation of the stack in our DFT code, 10 runs (262 atoms): 220 to 588 s each on 16 vCPUs (Intel Xeon)."]}